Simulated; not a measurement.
{"material": "amorphous SiO₂/largely crystalline HfO₂ with an oxide layer of 50% Al and 50% W", "family": "dipole layers between amorphous silica and largely crystalline hafnia", "design": {"dopant": "Al", "codopant": "W", "share": 50}, "added_cations_1e14_per_cm2": {"Al": 3.63, "W": 3.63}, "method": "Learned potentials made this structure. NEP89 quenched the two films, and PET-MAD relaxed them, and then, with every mass set to 25 u, melted the middle of the stack at 5000 K, held it at 3200 K for 4.5 ps, cooled it to 1400 K in 9 ps and then to 100 K, and relaxed it. r²SCAN at 500 eV (PAW, Γ point, dipole correction) then relaxed it for up to 12 steps, towards 0.12 eV/Å. Atoms tagged 0 stayed where the potentials put them, and those tagged 2 moved as one body. The undoped stacks' and crystalline oxides' values were calculated beforehand in the DFT code, with the same PAW files. A threshold shift is the vacuum step of a blank, which is the same stack with a layer of HfO₂, less this stack's.", "check_against_measurements": "This method missed its check: for six elements, differences between mean shifts were 0.32 V off, where 0.25 was allowed and predicting no change gives 0.44. That supports a large change's direction, and not its size. The other quantities are unchecked. Measured with Al alone, in other stacks: +40 mV for each 10¹⁴/cm² (Suarez-Segovia et al., IEEE Electron Device Letters), and +0.12 V for 0.56 nm of its oxide (Zheng et al., IEEE Transactions on Electron Devices, 2022). No measured shift was compared for W.", "limits": "There is no silicon channel, gate metal or fixed charge, and the layer was put at the interface by hand. The potentials have no explicit long-range electrostatics. PET-MAD's energies favour large dipoles more than r²SCAN's do, so it probably exaggerates differences between layers. The slab's free faces can set its gap. The melt's height is fixed by an assumed volume for each oxide, which the added thickness mostly repeats.", "note": "This is one small glass. Its step scatters from glass to glass by 0.6 to 1.2 V, depending on the layer, so only the mean of many is a prediction. A state's shares are as the DFT code divides it among the atoms, and another division would give other shares.", "zero_of_the_shifts": "The blank only adds HfO₂ to HfO₂, which should shift nothing, yet its vacuum step lies 0.26 ± 0.05 V from that of the stack with no layer, for an unknown cause. So the zero of these shifts is unsure by about that much, and those from the blank were mostly more negative than the measured ones.", "threshold_shift_of_all_cells_V": {"mean": 0.095, "standard_error": 0.073, "cells": 124, "mean_from_the_stack_with_no_layer": 0.362}, "r2SCAN": {"vacuum_step_hafnia_less_silica_eV": -1.819, "slab_gap_eV": 3.005, "highest_filled_state_shares": {"O": 0.94, "Si": 0.0, "Hf": 0.05, "W": 0.0, "Al": 0.01}, "lowest_empty_state_shares": {"O": 0.39, "Si": 0.0, "Hf": 0.03, "W": 0.57, "Al": 0.0}, "threshold_shift_V": 0.48, "largest_force_left_eV_per_angstrom": 0.108, "dopants": {"Al": {"effective_coordination_number": 4.15, "oxygen_bond_angstrom": 1.774, "share_of_its_oxygens_on_Si": 0.18, "share_of_its_oxygens_on_Hf": 0.71}, "W": {"effective_coordination_number": 4.67, "oxygen_bond_angstrom": 1.839, "share_of_its_oxygens_on_Si": 0.17, "share_of_its_oxygens_on_Hf": 0.5}}, "Si_O_Si_bridges": 43, "oxygens_on_one_Si": 10, "O_O_bonds": 0}, "structure_from_the_learned_potentials": {"cell_angstrom": [10.5, 10.5, 30.0], "elements": "O Si O O O O Si O O O Si O O O Si O O Si O Si O Si O O O Si O Si Si O Si Si O O O O Si O O O O O Si O O O O O Si Si Si Si O O O O O O O O Si O O Si Si Si O O Si O Si O Hf O O O Hf Hf Hf O O O Hf Hf O O O Hf Hf O O Hf O O O O Hf O O Hf Hf Hf O O O O O O Hf O Hf O O O O O Hf O Hf Hf O Hf O Hf O O O O O O Hf O Hf O O O O O Hf Hf O O O O W O Al O O W O O O Al O O W Al O O Al O O O W O O O O O", "tags": "10101111011001011011101010001011110111000010000100101010010000010110110022222221112212211212111112211222112221112121212121212121221122121211121111111111111111111111111111", "positions_angstrom": [[6.947, 2.274, 13.542], [9.276, 6.598, 8.903], [1.229, 10.248, 10.383], [2.996, 5.014, 5.186], [8.122, 2.506, 11.082], [5.288, 9.214, 11.995], [9.994, 6.014, 11.638], [9.032, 0.193, 10.461], [1.563, 6.036, 6.917], [8.9, 6.416, 10.496], [10.492, 0.541, 11.125], [9.256, 2.443, 7.471], [2.486, 1.594, 8.911], [5.663, 9.353, 17.235], [8.118, 1.306, 7.36], [6.301, 0.768, 11.031], [4.641, 4.072, 12.097], [5.619, 5.34, 8.457], [3.599, 0.694, 11.127], [2.687, 0.302, 9.883], [9.208, 3.317, 13.335], [3.418, 9.474, 7.44], [5.164, 2.186, 15.543], [8.483, 7.932, 8.385], [1.566, 1.392, 14.908], [4.455, 5.193, 5.889], [5.246, 6.572, 5.527], [1.819, 4.564, 6.254], [5.811, 1.445, 14.311], [4.248, 5.209, 7.547], [1.983, 2.917, 14.756], [0.903, 3.479, 10.34], [2.671, 3.064, 13.322], [0.074, 4.629, 11.107], [0.328, 7.123, 8.85], [5.477, 6.538, 12.352], [4.99, 0.249, 11.811], [2.441, 3.754, 10.747], [0.644, 3.569, 8.758], [4.739, 2.2, 7.603], [10.146, 8.079, 6.476], [4.772, 8.794, 6.865], [9.762, 4.494, 14.284], [6.522, 4.073, 7.938], [7.016, 1.912, 6.326], [3.622, 9.763, 9.043], [6.17, 6.789, 7.985], [4.746, 0.951, 13.249], [5.922, 2.996, 6.847], [5.887, 7.631, 6.612], [7.692, 1.134, 10.336], [8.675, 8.676, 6.959], [10.365, 0.29, 12.714], [8.685, 10.321, 7.008], [0.384, 2.087, 10.912], [0.257, 4.085, 6.151], [2.465, 3.141, 6.775], [9.774, 5.815, 13.281], [2.119, 8.528, 7.294], [7.323, 1.287, 8.775], [10.026, 3.853, 7.604], [3.101, 0.407, 6.707], [5.366, 3.873, 5.587], [5.747, 5.165, 11.653], [0.922, 7.451, 7.356], [7.82, 3.157, 12.522], [7.18, 4.592, 12.161], [9.201, 5.213, 8.005], [3.044, 4.151, 12.198], [5.587, 5.294, 10.041], [3.167, 1.871, 7.455], [7.318, 8.254, 6.122], [9.718, 2.39, 23.284], [8.363, 9.394, 24.745], [3.113, 5.89, 24.754], [8.363, 5.889, 24.746], [9.731, 5.888, 23.277], [7.062, 4.137, 24.383], [9.731, 9.391, 23.276], [9.398, 7.672, 19.213], [8.625, 1.855, 18.554], [9.181, 9.373, 21.111], [1.816, 7.639, 24.384], [7.068, 7.64, 24.376], [0.746, 4.012, 14.785], [8.305, 0.654, 22.794], [5.913, 2.392, 24.812], [8.62, 3.632, 17.246], [8.12, 7.468, 20.711], [3.055, 4.132, 22.803], [0.557, 7.247, 11.795], [1.808, 0.642, 24.391], [8.075, 9.853, 17.787], [10.136, 0.124, 19.203], [4.236, 5.961, 21.169], [7.075, 2.688, 20.534], [5.056, 9.495, 19.257], [0.661, 2.39, 24.814], [5.584, 4.137, 22.999], [4.85, 3.297, 17.134], [3.032, 4.069, 20.617], [4.479, 5.89, 23.282], [0.335, 4.137, 23.001], [5.923, 5.895, 24.804], [1.295, 7.845, 19.262], [4.321, 2.294, 21.118], [3.067, 7.642, 22.8], [5.583, 0.644, 23.0], [4.466, 2.391, 23.291], [9.268, 4.583, 18.884], [2.586, 0.677, 20.73], [9.557, 5.884, 21.155], [5.924, 9.388, 24.806], [7.056, 5.626, 20.479], [5.594, 7.641, 22.988], [3.042, 8.148, 12.961], [7.062, 0.643, 24.383], [4.019, 7.668, 19.125], [4.478, 9.392, 23.284], [0.229, 10.479, 14.606], [3.104, 2.393, 24.772], [2.755, 7.716, 20.69], [8.306, 4.131, 22.795], [8.433, 4.107, 20.702], [0.672, 5.893, 24.808], [6.729, 3.808, 17.379], [3.112, 9.393, 24.756], [4.132, 9.341, 21.183], [0.335, 0.644, 23.0], [3.054, 0.654, 22.805], [5.392, 6.166, 19.445], [1.45, 9.508, 21.005], [1.81, 4.137, 24.39], [8.355, 2.392, 24.763], [6.459, 0.285, 20.087], [0.345, 7.64, 22.991], [4.248, 4.448, 18.974], [8.318, 7.642, 22.79], [8.461, 0.86, 20.445], [0.289, 6.065, 19.196], [8.913, 10.219, 15.6], [0.671, 9.387, 24.807], [3.792, 5.971, 16.523], [6.173, 6.468, 17.586], [7.123, 9.446, 16.186], [1.871, 2.512, 20.329], [5.641, 1.894, 20.001], [0.592, 10.344, 16.848], [9.626, 2.05, 16.339], [5.403, 6.534, 15.925], [3.395, 0.071, 19.093], [7.335, 7.797, 15.674], [0.761, 8.644, 14.177], [2.138, 5.28, 16.254], [1.779, 5.67, 20.509], [8.938, 4.752, 15.63], [1.615, 7.21, 13.36], [4.814, 7.943, 12.985], [2.843, 3.605, 16.005], [5.896, 5.138, 15.07], [0.086, 9.034, 19.875], [1.709, 6.43, 14.99], [2.445, 5.595, 12.659], [4.963, 7.867, 14.752], [9.546, 0.526, 17.383], [6.487, 0.022, 14.857], [1.08, 5.353, 17.591], [9.545, 2.398, 21.177], [5.063, 1.888, 18.374], [6.416, 8.028, 19.925]]}, "structure_after_r2SCAN": {"cell_angstrom": [10.5, 10.5, 30.0], "elements": "O Si O O O O Si O O O Si O O O Si O O Si O Si O Si O O O Si O Si Si O Si Si O O O O Si O O O O O Si O O O O O Si Si Si Si O O O O O O O O Si O O Si Si Si O O Si O Si O Hf O O O Hf Hf Hf O O O Hf Hf O O O Hf Hf O O Hf O O O O Hf O O Hf Hf Hf O O O O O O Hf O Hf O O O O O Hf O Hf Hf O Hf O Hf O O O O O O Hf O Hf O O O O O Hf Hf O O O O W O Al O O W O O O Al O O W Al O O Al O O O W O O O O O", "tags": "10101111011001011011101010001011110111000010000100101010010000010110110022222221112212211212111112211222112221112121212121212121221122121211121111111111111111111111111111", "positions_angstrom": [[7.035, 2.378, 13.582], [9.276, 6.598, 8.903], [1.183, 10.264, 10.325], [2.996, 5.014, 5.186], [8.064, 2.536, 11.08], [5.366, 9.436, 12.42], [10.026, 6.063, 11.624], [8.988, 0.217, 10.456], [1.563, 6.036, 6.917], [8.904, 6.428, 10.498], [10.46, 0.548, 11.088], [9.256, 2.443, 7.471], [2.486, 1.594, 8.911], [5.606, 9.542, 17.231], [8.118, 1.306, 7.36], [6.236, 0.77, 10.982], [4.629, 4.197, 12.164], [5.619, 5.34, 8.457], [3.537, 0.578, 11.183], [2.669, 0.289, 9.877], [9.237, 3.435, 13.285], [3.418, 9.474, 7.44], [5.176, 2.509, 15.499], [8.483, 7.932, 8.385], [1.427, 1.412, 14.811], [4.455, 5.193, 5.889], [5.246, 6.572, 5.527], [1.819, 4.564, 6.254], [5.772, 1.702, 14.288], [4.248, 5.209, 7.547], [1.893, 2.929, 14.782], [0.901, 3.483, 10.347], [2.659, 3.168, 13.399], [0.11, 4.678, 11.096], [0.328, 7.123, 8.85], [5.484, 6.688, 12.25], [4.969, 0.366, 11.894], [2.447, 3.687, 10.783], [0.644, 3.569, 8.758], [4.739, 2.2, 7.603], [10.146, 8.079, 6.476], [4.772, 8.794, 6.865], [9.757, 4.578, 14.29], [6.522, 4.073, 7.938], [7.016, 1.912, 6.326], [3.622, 9.763, 9.043], [6.17, 6.789, 7.985], [4.72, 1.339, 13.164], [5.922, 2.996, 6.847], [5.887, 7.631, 6.612], [7.649, 1.154, 10.341], [8.675, 8.676, 6.959], [10.334, 0.233, 12.666], [8.685, 10.321, 7.008], [0.333, 2.108, 10.925], [0.257, 4.085, 6.151], [2.465, 3.141, 6.775], [9.849, 5.898, 13.29], [2.119, 8.528, 7.294], [7.323, 1.287, 8.775], [10.026, 3.853, 7.604], [3.101, 0.407, 6.707], [5.366, 3.873, 5.587], [5.736, 5.257, 11.65], [0.922, 7.451, 7.356], [7.835, 3.255, 12.499], [7.174, 4.681, 12.141], [9.201, 5.213, 8.005], [3.027, 4.185, 12.214], [5.558, 5.295, 10.038], [3.167, 1.871, 7.455], [7.318, 8.254, 6.122], [9.687, 2.568, 23.291], [8.332, 9.572, 24.752], [3.081, 6.068, 24.762], [8.332, 6.067, 24.753], [9.7, 6.067, 23.284], [7.03, 4.315, 24.391], [9.7, 9.569, 23.283], [9.379, 7.835, 19.211], [8.543, 1.999, 18.546], [9.16, 9.545, 21.114], [1.785, 7.817, 24.392], [7.037, 7.818, 24.383], [0.731, 4.104, 14.812], [8.273, 0.832, 22.801], [5.882, 2.57, 24.82], [8.52, 3.765, 17.263], [8.101, 7.636, 20.707], [3.024, 4.31, 22.81], [0.559, 7.32, 11.769], [1.777, 0.82, 24.399], [8.018, 9.991, 17.725], [10.072, 0.284, 19.174], [4.216, 6.154, 21.173], [7.064, 2.872, 20.546], [5.04, 9.677, 19.259], [0.63, 2.568, 24.821], [5.552, 4.316, 23.007], [4.74, 3.438, 17.173], [3.01, 4.237, 20.638], [4.448, 6.068, 23.289], [0.304, 4.315, 23.008], [5.892, 6.073, 24.811], [1.275, 8.024, 19.274], [4.308, 2.464, 21.132], [3.036, 7.82, 22.807], [5.551, 0.822, 23.007], [4.435, 2.569, 23.298], [9.273, 4.734, 18.852], [2.566, 0.838, 20.736], [9.54, 6.056, 21.157], [5.893, 9.566, 24.813], [7.051, 5.795, 20.438], [5.562, 7.82, 22.995], [3.012, 8.219, 12.827], [7.03, 0.821, 24.39], [3.996, 7.841, 19.121], [4.447, 9.57, 23.291], [0.142, 10.45, 14.556], [3.073, 2.571, 24.78], [2.739, 7.892, 20.687], [8.274, 4.309, 22.802], [8.437, 4.29, 20.699], [0.64, 6.072, 24.815], [6.63, 4.026, 17.387], [3.081, 9.571, 24.763], [4.102, 9.524, 21.187], [0.304, 0.822, 23.008], [3.022, 0.832, 22.812], [5.373, 6.34, 19.434], [1.408, 9.692, 21.01], [1.779, 4.315, 24.398], [8.324, 2.57, 24.77], [6.432, 0.46, 20.12], [0.314, 7.819, 22.998], [4.238, 4.596, 19.032], [8.287, 7.82, 22.798], [8.429, 1.04, 20.46], [0.301, 6.233, 19.142], [8.805, 10.36, 15.517], [0.64, 9.565, 24.814], [4.024, 5.575, 16.436], [6.159, 6.704, 17.58], [7.019, 9.634, 16.131], [1.859, 2.68, 20.34], [5.632, 2.077, 20.017], [0.489, 10.438, 16.805], [9.518, 2.182, 16.32], [5.516, 6.535, 15.866], [3.352, 0.214, 19.097], [7.179, 7.994, 15.55], [0.748, 8.618, 14.214], [2.206, 5.271, 16.217], [1.752, 5.827, 20.485], [8.941, 4.842, 15.64], [1.641, 7.241, 13.328], [4.769, 7.998, 13.027], [2.684, 3.496, 16.119], [6.31, 5.391, 14.895], [0.053, 9.206, 19.874], [1.961, 6.456, 14.938], [2.408, 5.647, 12.553], [4.741, 7.772, 14.792], [9.475, 0.665, 17.356], [6.295, 0.236, 14.887], [1.199, 5.576, 17.571], [9.525, 2.574, 21.178], [5.051, 2.018, 18.4], [6.382, 8.2, 19.953]]}, "run_times": ["melt and quench of 2 cells with the learned potential PET-MAD, 64 runs (170 atoms): 2,884 to 5,459 s each on 4 vCPUs (AMD EPYC).", "r²SCAN relaxation, 127 runs (170 atoms): 126 to 1,342 s each on 16 vCPUs (AMD EPYC, Intel Xeon).", "HSE06 single point, 4 runs (170 atoms): 478 to 1,537 s each on 16 vCPUs (AMD EPYC, Intel Xeon)."]}